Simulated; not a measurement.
{"formula": "Ba3Cu2P4", "space_group": "C2/m", "property": "Bader charges", "method": {"name": "r²SCAN, with Bader's analysis of the density", "program": "our DFT code", "known_error": "In our tests on over 100 crystals, our DFT code's and VASP's mean charges of an element differed by 0.01 e in the median, and by about 0.3 e at most, in perchlorates, where our DFT code's match a calculation with all the electrons."}, "notes": ["Sites are numbered by element in the order of the structure's list, and are given only where an element's atoms differ by 0.05 e or more.", "A Bader charge is not an oxidation state: in a salt it's usually smaller, and in an alloy it also counts how the atoms share the space.", "Our own script averages the atoms' charges, and gives any maximum of the density on a bond between two like atoms of a non-metal or metalloid to those atoms.", "Electrons between the atoms, as in an electride, count as an atom's unless the density has a maximum there."], "structure": {"cell": {"a": 11.794, "b": 4.197, "c": 8.391, "beta": 90.69}, "sites": [["Ba", "2a", 0, 0, 0], ["Ba", "4i", 0.338, 0, 0.3294], ["Cu", "4i", 0.388, 0, 0.7203], ["P", "4i", 0.0603, 0, 0.3869], ["P", "4i", 0.279, 0, 0.947]], "relaxed_in": "r²SCAN", "starting_structure": "a calculated one from the Alexandria database"}, "values": {"mean_charges_e": {"Ba": 1.21, "Cu": -0.02, "P": -0.9}, "charges_of_unlike_sites_e": {"P1": -0.99, "P2": -0.8}, "mean_basin_volumes_Å3": {"Ba": 26.2, "Cu": 16.8, "P": 23.9}}, "ground_state": {"method": "r²SCAN", "program": "our DFT code", "energy_above_hull_meV_per_atom": 81, "magnetic_order": "none"}, "run_times": {"this_property": ["Our DFT code, r²SCAN single point with Bader charges (9 atoms, 432 k-points): 10 s on 16 vCPUs (AMD EPYC)."]}}